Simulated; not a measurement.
{"formula": "Bi5Ir2O12", "space_group": "C2/m", "property": "magnetic ground state among collinear orders", "method": {"name": "r²SCAN", "program": "The DFT code, and the DFT code for spin–orbit coupling, in r²SCAN's locally collinear form", "known_error": "On oxides and halides that come out as metals without a U in our tests, it told rightly whether a magnet has a net moment or is an antiferromagnet in 25 of 44, and gave moments to 32 of 38 that have no magnetic order."}, "notes": ["The moments are spins alone, and a site's is that within a sphere whose radius is about 0.4 of its atom's shortest bond.", "A label such as O1 counts that element's sites, in the structure's order.", "The values with spin–orbit coupling rest on a further run, with no atom moved and the spins started along c. All the others leave it out.", "Without a U, r²SCAN can turn an insulating oxide or halide with moments into a metal.", "r²SCAN can give a metal moments that are too large, or that the real one lacks, and can choose the wrong order."], "caution": "Some of these results are doubtful; see the notes after them.", "structure": {"cell": {"a": 12.683, "b": 6.151, "c": 7.362, "beta": 106.81}, "sites": [["Bi", "2a", 0, 0, 0], ["Bi", "4i", 0.3013, 0, 0.1447], ["Bi", "4i", 0.3041, 0, 0.6653], ["Ir", "4h", 0, 0.2477, 0.5], ["O", "4i", 0.0021, 0, 0.3296], ["O", "4i", 0.4966, 0, 0.6748], ["O", "8j", 0.1533, 0.2458, 0.0842], ["O", "8j", 0.1617, 0.2646, 0.5854]], "relaxed_in": "r²SCAN", "starting_structure": "a calculated one from the Alexandria database"}, "values": {"magnetic_order": "antiferromagnetic", "kind_of_order_is_decided_in_this_method": true, "net_moment_μB_per_formula_unit": 0.0, "site_moments_μB": {"Ir": [0.25, -0.25], "O1": [0.08, -0.08], "O4": [0.04, -0.04]}, "with_spin_orbit": {"sizes_of_spin_moments_μB": {"Ir": 0.13}}, "without_it_on_the_same_k_points": {"sizes_of_spin_moments_μB": {"Ir": 0.26}}, "list_of_orders": [{"order": "the ground state's order (spins opposed in none of the Ir–Ir pairs at 3.05 Å, all at 3.10 Å and none at 7.36 Å)", "energy_meV_per_magnetic_atom": -5.8}, {"order": "spins opposed in none of the Ir–Ir pairs at 3.05 Å, all at 3.10 Å and all at 7.36 Å", "energy_meV_per_magnetic_atom": -5.6}, {"order": "no moments", "energy_meV_per_magnetic_atom": 0}]}, "ground_state": {"method": "r²SCAN", "program": "The DFT code, and the DFT code for spin–orbit coupling, in r²SCAN's locally collinear form", "energy_above_hull_meV_per_atom": 47}, "notes_on_the_results": {"notes": ["The run with the coupling was started afresh, and also from larger moments. The starts ended within 0.1 meV per atom of each other, and the first is given.", "With spin–orbit coupling, Ir's spin density can point many ways within each atom, and r²SCAN has no unique form for that. The run with it takes the locally collinear form, which follows the spin's direction at each point. The gap and Ir's spin can depend strongly on that choice, and on the code. The projected form, which is the DFT code's default and takes only the spin along one axis, tends to give narrower gaps, and the multicollinear form wider ones. None is known to be the most accurate.", "The integral of the spin density's size, whatever its direction, is 0.74 μB per formula unit with the coupling and 1.21 without it.", "By their coarse meshes of k-points, the list's energies can be several meV off.", "Spins are parallel out to 3.05 Å, and opposed in all of the Ir–Ir pairs at 3.10 Å. The spins form (110) layers 2.8 Å apart, two up and two down.", "This is the lowest state found from 13 collinear starts. The list's distances and energies, per Ir, are from rougher runs with fewer k-points, on the structure relaxed from parallel spins. With the two compared states relaxed and with the full k-points, this state lies 6.1 meV per Ir below the state without moments."]}}